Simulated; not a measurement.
{"formula": "La2Ce2O5Se2", "space_group": "I4/mmm", "property": "effective masses", "method": {"name": "r²SCAN without spin–orbit coupling or phonons, as the bare bands' conductivity masses, averaged over each edge's carriers at 300 K", "program": "The DFT code and BoltzTraP2 26.3.1"}, "notes": ["A carrier's mass is the harmonic mean over directions.", "The distance to the next band is the least at one k-point, among the states within 0.1 eV of the edge.", "A density-of-states mass gives the effective density of states at 300 K, and can lie under the conductivity mass where a band isn't parabolic.", "Values are capped at 50 mₑ. A heavier mass is only rough, and the interpolation's noise can make it far too light."], "caution": "Some of these results are doubtful; see the notes after them.", "structure": {"cell": {"a": 4.233, "c": 25.703}, "sites": [["La", "4e", 0, 0, 0.3298], ["Ce", "4e", 0, 0, 0.0821], ["O", "2a", 0, 0, 0], ["O", "8g", 0, 0.5, 0.1098], ["Se", "4e", 0, 0, 0.2065]], "relaxed_in": "r²SCAN", "starting_structure": "a calculated one from the Alexandria database"}, "values": {"electron_mass_mₑ": "over 50", "electron_masses_by_direction_mₑ": {"in the ab plane": 43, "along c": "over 50"}, "electron_density_of_states_mass_mₑ": 39, "effective_density_of_conduction_states_at_300_K_per_cm3": 6.1e+21, "conduction_bottom_at": "Γ", "distance_to_the_next_conduction_band_eV": 0.0, "hole_mass_mₑ": 0.83, "hole_masses_by_direction_mₑ": {"in the ab plane": 0.56, "along c": "over 50"}, "hole_density_of_states_mass_mₑ": 2.5, "effective_density_of_valence_states_at_300_K_per_cm3": 9.9e+19, "valence_top_at": "Γ", "distance_to_the_next_valence_band_eV": 0.0}, "ground_state": {"method": "r²SCAN", "program": "dft", "energy_above_hull_meV_per_atom": 87, "magnetic_order": "none"}, "notes_on_the_results": {"notes": ["Electrons, whose edge lies at Γ: 43.3 mₑ in the ab plane and 1700 along c, with a harmonic mean of 64. Their density-of-states mass, with all bands and valleys, is 39.1 mₑ. At the edge's own wavevector, the next band lies 0.01 eV higher. Among the states within 0.1 eV of the edge, that vertical distance falls to zero.", "Holes, whose edge lies at Γ: 0.56 mₑ in the ab plane and 59 along c, with a harmonic mean of 0.83. Their density-of-states mass, with all bands and valleys, is 2.49 mₑ. Two bands meet at the edge, to within 5 meV.", "The conduction band may be cerium's 4f, which r²SCAN misplaces.", "The remaining notes are on the crystal's structure and ground state.", "At its size, the gap in r²SCAN is typically 20 to 40% too narrow, by our tests, and can be under half the real one."], "on_the_method": {"known_error": "We have no test on bands as narrow as its electrons', whose masses depend strongly on the functional, and whose real carriers often hop as small polarons."}}, "run_times": {"this_property": ["r²SCAN single point with band energies, 2 runs (11 atoms, 128 k-points): 21 s (bands at 35 k-points) and 21 s (bands at 2 k-points) on 4 vCPUs (Intel Xeon).", "r²SCAN single point with band energies, 5 runs (11 atoms, 128 k-points): from 18 s (bands at 114 k-points) to 31 s (bands at 162 k-points) on 16 vCPUs (Intel Xeon), summing to 2.0 min.", "BoltzTraP2, band interpolation and Boltzmann transport (11 atoms, 14 bands, 491 irreducible k-points): 23 s on 4 vCPUs (AMD EPYC).", "Together these used 37 vCPU-minutes."]}}